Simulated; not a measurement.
{"material": "amorphous SiO₂/largely crystalline HfO₂ with an oxide layer of 50% Lu and 50% P", "family": "dipole layers between amorphous silica and largely crystalline hafnia", "design": {"dopant": "P", "codopant": "Lu", "share": 50}, "added_cations_1e14_per_cm2": {"Lu": 3.63, "P": 3.63}, "method": "Learned potentials made this structure. NEP89 quenched the two films, and PET-MAD relaxed them, and then, with every mass set to 25 u, melted the middle of the stack at 5000 K, held it at 3200 K for 4.5 ps, cooled it to 1400 K in 9 ps and then to 100 K, and relaxed it. r²SCAN at 500 eV (PAW, Γ point, dipole correction) then relaxed it for up to 12 steps, towards 0.12 eV/Å. Atoms tagged 0 stayed where the potentials put them, and those tagged 2 moved as one body. The undoped stacks' and crystalline oxides' values were calculated beforehand in the DFT code, with the same PAW files. A threshold shift is the vacuum step of a blank, which is the same stack with a layer of HfO₂, less this stack's. In trials with P alone, no chain of bonds joined the silica to the hafnia in 3 of 16 cells. The shift of such a cell is that of two separate faces with the oxide between them, and not of a bonded gate stack.", "check_against_measurements": "This method missed its check: for six elements, differences between mean shifts were 0.32 V off, where 0.25 was allowed and predicting no change gives 0.44. That supports a large change's direction, and not its size. The other quantities are unchecked. No measured shift was compared for Lu. No measured shift was compared for P.", "limits": "There is no silicon channel, gate metal or fixed charge, and the layer was put at the interface by hand. The potentials have no explicit long-range electrostatics. PET-MAD's energies favour large dipoles more than r²SCAN's do, so it probably exaggerates differences between layers. The slab's free faces can set its gap. The melt's height is fixed by an assumed volume for each oxide, which the added thickness mostly repeats.", "note": "This is one small glass. Its step scatters from glass to glass by 0.6 to 1.2 V, depending on the layer, so only the mean of many is a prediction. A state's shares are as the DFT code divides it among the atoms, and another division would give other shares.", "zero_of_the_shifts": "The blank only adds HfO₂ to HfO₂, which should shift nothing, yet its vacuum step lies 0.26 ± 0.05 V from that of the stack with no layer, for an unknown cause. So the zero of these shifts is unsure by about that much, and those from the blank were mostly more negative than the measured ones.", "threshold_shift_of_all_cells_V": {"mean": -0.295, "standard_error": 0.094, "cells": 126, "mean_from_the_stack_with_no_layer": -0.034}, "r2SCAN": {"vacuum_step_hafnia_less_silica_eV": -0.423, "slab_gap_eV": 4.251, "highest_filled_state_shares": {"Si": 0.0, "O": 0.95, "Hf": 0.05, "P": 0.0, "Lu": 0.0}, "lowest_empty_state_shares": {"Si": 0.0, "O": 0.4, "Hf": 0.59, "P": 0.0, "Lu": 0.0}, "threshold_shift_V": -1.105, "largest_force_left_eV_per_angstrom": 0.117, "dopants": {"Lu": {"effective_coordination_number": 4.98, "oxygen_bond_angstrom": 2.198, "share_of_its_oxygens_on_Si": 0.5, "share_of_its_oxygens_on_Hf": 0.36}, "P": {"effective_coordination_number": 3.91, "oxygen_bond_angstrom": 1.539, "share_of_its_oxygens_on_Si": 0.13, "share_of_its_oxygens_on_Hf": 0.6}}, "Si_O_Si_bridges": 43, "oxygens_on_one_Si": 10, "O_O_bonds": 0}, "structure_from_the_learned_potentials": {"cell_angstrom": [10.5, 10.5, 30.0], "elements": "Si O O O O O O O O O Si O Si O O Si Si Si O O O O Si O O O O O Si O O Si O O O Si Si O O O O O O O O Si O Si O O Si Si Si O Si Si Si Si O O Si O O Si O O O Si O O Si O O O Hf Hf Hf O O Hf Hf O O O O Hf O O O Hf O O Hf O O O Hf O O Hf Hf Hf O Hf O O O O Hf O Hf O O O Hf Hf O O O O Hf O Hf O Hf O O O O Hf O O O O O O O Hf O O O O Hf Hf O P O Lu P Lu O Lu Lu O O O O P O O O O O O O O P O", "tags": "101111111000101100001001001001001111110001001000101111111000110011000111211211111111222211121212121221211221222221112122212122121222112111211222111111111111111111111111", "positions_angstrom": [[6.27, 0.517, 13.844], [1.604, 3.578, 8.782], [8.897, 1.644, 9.82], [10.004, 3.69, 10.67], [8.085, 5.421, 12.32], [8.029, 9.735, 10.064], [7.143, 10.434, 12.597], [5.356, 5.099, 10.877], [5.458, 9.39, 10.909], [5.848, 6.997, 9.144], [1.526, 3.075, 7.249], [8.261, 9.441, 5.517], [9.162, 2.4, 11.215], [1.726, 1.472, 7.183], [1.484, 5.227, 10.726], [0.54, 6.828, 13.254], [8.939, 3.014, 6.164], [4.393, 4.19, 7.191], [9.164, 0.213, 7.64], [5.529, 4.785, 6.132], [4.35, 1.275, 10.52], [5.599, 0.946, 6.346], [9.341, 0.075, 6.023], [9.951, 7.072, 12.077], [7.541, 5.536, 7.702], [2.897, 3.779, 6.585], [5.973, 4.381, 13.306], [0.413, 10.182, 5.761], [8.28, 0.438, 8.961], [0.805, 5.417, 13.89], [4.138, 5.215, 8.423], [7.196, 8.347, 6.15], [1.72, 2.448, 11.076], [7.45, 7.965, 11.914], [0.731, 10.452, 10.372], [1.082, 0.973, 11.617], [1.572, 9.3, 9.609], [7.887, 2.869, 12.068], [1.435, 9.415, 8.001], [3.192, 10.084, 6.113], [8.231, 4.339, 5.46], [10.113, 1.444, 12.145], [5.116, 2.912, 7.886], [6.744, 0.899, 8.676], [8.391, 6.663, 9.904], [7.1, 5.345, 6.142], [7.702, 2.66, 7.187], [7.386, 6.855, 8.646], [3.051, 9.433, 10.307], [7.171, 6.848, 5.462], [1.072, 3.737, 10.298], [4.728, 5.987, 9.705], [4.817, 5.15, 12.467], [0.221, 6.426, 16.541], [4.414, 10.312, 9.956], [8.46, 6.752, 11.534], [7.061, 9.419, 11.34], [1.708, 10.411, 6.745], [7.702, 8.119, 7.679], [9.097, 1.572, 5.372], [7.532, 4.11, 13.086], [3.516, 6.858, 10.363], [4.488, 10.1, 8.342], [6.295, 1.896, 7.484], [1.107, 7.771, 9.897], [0.268, 7.915, 14.454], [5.653, 8.899, 6.167], [4.717, 10.113, 6.733], [10.487, 3.394, 6.674], [2.241, 0.483, 12.593], [1.962, 6.73, 10.781], [1.905, 7.318, 12.355], [4.703, 5.941, 24.628], [6.412, 7.835, 18.932], [10.375, 5.84, 19.267], [6.142, 9.444, 23.101], [9.894, 9.308, 18.705], [4.178, 2.208, 17.066], [0.79, 7.737, 19.083], [7.275, 0.715, 17.147], [7.337, 7.164, 17.262], [5.89, 0.648, 18.717], [1.092, 2.458, 20.912], [9.187, 3.886, 19.233], [2.262, 5.943, 24.577], [0.892, 2.444, 23.096], [9.954, 9.443, 24.628], [5.027, 0.694, 22.81], [6.494, 5.901, 20.941], [8.333, 3.623, 16.474], [1.198, 4.276, 18.802], [10.276, 7.694, 22.813], [0.121, 2.547, 18.344], [5.028, 7.692, 22.814], [4.309, 4.591, 18.911], [10.278, 4.194, 22.812], [2.022, 0.697, 20.462], [2.262, 2.444, 24.569], [6.147, 9.224, 20.982], [8.808, 4.192, 24.205], [6.145, 2.443, 23.106], [7.736, 4.392, 20.622], [9.954, 5.943, 24.628], [7.722, 7.697, 20.533], [4.942, 9.45, 16.759], [5.028, 4.192, 22.814], [2.303, 0.691, 22.614], [9.098, 6.006, 20.812], [0.893, 5.944, 23.102], [2.262, 9.447, 24.574], [3.555, 4.191, 24.202], [7.513, 2.446, 24.584], [7.556, 4.189, 22.621], [3.347, 9.582, 19.875], [5.208, 2.621, 18.844], [2.234, 7.83, 20.424], [7.555, 0.699, 22.621], [0.426, 0.577, 19.121], [7.554, 7.693, 22.62], [4.703, 9.442, 24.625], [3.556, 0.692, 24.2], [1.36, 5.951, 20.852], [6.142, 5.942, 23.104], [6.706, 2.762, 17.42], [3.557, 7.692, 24.203], [7.512, 9.447, 24.574], [8.08, 9.524, 17.717], [2.305, 4.195, 22.615], [1.16, 9.423, 21.057], [8.807, 7.693, 24.204], [9.956, 2.442, 24.625], [10.276, 0.693, 22.81], [3.521, 2.054, 19.919], [8.634, 7.596, 15.718], [4.703, 2.441, 24.628], [6.343, 2.958, 20.495], [8.993, 1.69, 17.384], [5.229, 9.376, 19.276], [7.513, 5.944, 24.576], [7.815, 5.31, 17.211], [8.861, 7.202, 18.62], [2.305, 7.693, 22.619], [0.892, 9.443, 23.1], [8.808, 0.693, 24.204], [0.04, 8.934, 16.713], [2.923, 1.872, 16.302], [7.127, 0.638, 15.19], [2.535, 4.014, 20.419], [4.093, 5.899, 18.013], [3.785, 8.463, 12.764], [8.966, 9.181, 20.416], [1.474, 4.742, 15.749], [3.691, 2.177, 12.337], [5.111, 9.779, 14.222], [2.983, 5.614, 17.026], [5.337, 1.711, 13.478], [3.508, 4.248, 12.522], [10.17, 7.708, 15.905], [5.35, 6.301, 17.258], [4.688, 6.693, 12.924], [3.237, 8.543, 14.942], [3.679, 6.989, 19.086], [3.228, 0.442, 15.585], [10.35, 3.657, 16.613], [8.167, 3.813, 14.535], [1.76, 1.705, 17.27], [4.119, 9.629, 15.498], [2.581, 2.848, 15.197]]}, "structure_after_r2SCAN": {"cell_angstrom": [10.5, 10.5, 30.0], "elements": "Si O O O O O O O O O Si O Si O O Si Si Si O O O O Si O O O O O Si O O Si O O O Si Si O O O O O O O O Si O Si O O Si Si Si O Si Si Si Si O O Si O O Si O O O Si O O Si O O O Hf Hf Hf O O Hf Hf O O O O Hf O O O Hf O O Hf O O O Hf O O Hf Hf Hf O Hf O O O O Hf O Hf O O O Hf Hf O O O O Hf O Hf O Hf O O O O Hf O O O O O O O Hf O O O O Hf Hf O P O Lu P Lu O Lu Lu O O O O P O O O O O O O O P O", "tags": "101111111000101100001001001001001111110001001000101111111000110011000111211211111111222211121212121221211221222221112122212122121222112111211222111111111111111111111111", "positions_angstrom": [[6.373, 0.535, 13.68], [1.604, 3.578, 8.782], [8.912, 1.632, 9.81], [10.015, 3.694, 10.649], [8.126, 5.449, 12.26], [8.049, 9.678, 9.978], [7.223, 10.514, 12.4], [5.352, 5.04, 10.846], [5.465, 9.368, 10.851], [5.848, 6.997, 9.144], [1.526, 3.075, 7.249], [8.261, 9.441, 5.517], [9.166, 2.408, 11.193], [1.726, 1.472, 7.183], [1.528, 5.217, 10.673], [0.615, 6.802, 13.076], [8.939, 3.014, 6.164], [4.393, 4.19, 7.191], [9.164, 0.213, 7.64], [5.529, 4.785, 6.132], [4.317, 1.254, 10.586], [5.599, 0.946, 6.346], [9.341, 0.075, 6.023], [9.973, 7.152, 11.991], [7.541, 5.536, 7.702], [2.897, 3.779, 6.585], [6.033, 4.422, 13.298], [0.413, 10.182, 5.761], [8.28, 0.438, 8.961], [0.766, 5.35, 13.653], [4.138, 5.215, 8.423], [7.196, 8.347, 6.15], [1.727, 2.442, 11.08], [7.451, 7.976, 11.875], [0.721, 10.442, 10.365], [1.069, 0.968, 11.614], [1.564, 9.294, 9.602], [7.866, 2.899, 11.984], [1.435, 9.415, 8.001], [3.192, 10.084, 6.113], [8.231, 4.339, 5.46], [10.106, 1.458, 12.134], [5.116, 2.912, 7.886], [6.744, 0.899, 8.676], [8.418, 6.674, 9.87], [7.1, 5.345, 6.142], [7.702, 2.66, 7.187], [7.386, 6.855, 8.646], [3.047, 9.422, 10.298], [7.171, 6.848, 5.462], [1.081, 3.726, 10.294], [4.753, 5.965, 9.693], [4.867, 5.159, 12.45], [0.468, 6.406, 16.35], [4.404, 10.326, 9.953], [8.482, 6.785, 11.493], [7.078, 9.407, 11.249], [1.708, 10.411, 6.745], [7.702, 8.119, 7.679], [9.097, 1.572, 5.372], [7.581, 4.136, 13.021], [3.554, 6.879, 10.292], [4.488, 10.1, 8.342], [6.295, 1.896, 7.484], [1.117, 7.749, 9.818], [0.595, 7.895, 14.274], [5.653, 8.899, 6.167], [4.717, 10.113, 6.733], [10.487, 3.394, 6.674], [2.206, 0.454, 12.592], [2.005, 6.715, 10.67], [1.973, 7.29, 12.223], [5.004, 5.941, 24.178], [6.636, 7.771, 18.556], [10.656, 5.888, 18.787], [6.442, 9.444, 22.652], [10.148, 9.33, 18.404], [4.55, 2.223, 16.617], [1.057, 7.766, 18.7], [7.597, 0.749, 16.877], [7.566, 7.197, 16.897], [6.14, 0.658, 18.344], [1.368, 2.478, 20.402], [9.471, 3.862, 18.795], [2.562, 5.943, 24.127], [1.192, 2.443, 22.646], [10.254, 9.443, 24.178], [5.328, 0.694, 22.36], [6.759, 5.894, 20.508], [8.643, 3.675, 16.323], [1.492, 4.342, 18.352], [10.576, 7.693, 22.364], [0.441, 2.534, 18.065], [5.329, 7.692, 22.365], [4.612, 4.597, 18.45], [10.578, 4.194, 22.362], [2.341, 0.683, 20.035], [2.562, 2.443, 24.12], [6.435, 9.227, 20.55], [9.108, 4.191, 23.755], [6.445, 2.443, 22.656], [8.013, 4.409, 20.173], [10.254, 5.942, 24.178], [7.999, 7.7, 20.107], [5.116, 9.322, 16.543], [5.328, 4.192, 22.364], [2.603, 0.69, 22.164], [9.37, 5.994, 20.348], [1.193, 5.944, 22.652], [2.562, 9.446, 24.125], [3.856, 4.19, 23.752], [7.813, 2.445, 24.134], [7.856, 4.188, 22.171], [3.637, 9.575, 19.456], [5.488, 2.621, 18.5], [2.524, 7.826, 19.994], [7.855, 0.698, 22.171], [0.755, 0.551, 18.728], [7.855, 7.692, 22.17], [5.003, 9.442, 24.176], [3.856, 0.691, 23.75], [1.643, 5.959, 20.414], [6.442, 5.941, 22.654], [7.028, 2.789, 17.164], [3.857, 7.691, 23.754], [7.812, 9.446, 24.125], [8.289, 9.503, 17.388], [2.606, 4.194, 22.166], [1.454, 9.42, 20.619], [9.107, 7.692, 23.754], [10.256, 2.441, 24.175], [10.576, 0.692, 22.36], [3.82, 2.072, 19.534], [8.924, 7.556, 15.388], [5.003, 2.44, 24.178], [6.621, 2.943, 20.14], [9.315, 1.666, 17.135], [5.504, 9.361, 18.852], [7.813, 5.944, 24.127], [8.101, 5.362, 17.065], [9.133, 7.303, 18.248], [2.605, 7.692, 22.17], [1.193, 9.443, 22.65], [9.108, 0.692, 23.755], [0.286, 8.948, 16.433], [3.239, 1.845, 15.992], [7.316, 0.63, 14.955], [2.822, 4.059, 19.969], [4.372, 5.892, 17.542], [3.848, 8.466, 12.57], [9.222, 9.214, 20.096], [1.708, 4.677, 15.407], [3.637, 2.196, 12.473], [5.271, 9.746, 14.029], [3.286, 5.578, 16.54], [5.417, 1.732, 13.401], [3.528, 4.308, 12.577], [10.434, 7.697, 15.678], [5.619, 6.316, 16.779], [4.781, 6.72, 12.816], [3.395, 8.479, 14.75], [3.915, 6.967, 18.601], [3.416, 0.347, 15.419], [10.65, 3.582, 16.268], [8.31, 3.833, 14.408], [2.141, 1.814, 17.03], [4.295, 9.541, 15.298], [2.824, 2.698, 14.799]]}, "run_times": ["melt and quench of 2 cells with the learned potential PET-MAD, 64 runs (168 atoms): 2,691 to 5,800 s each on 4 vCPUs (AMD EPYC, Intel Xeon).", "r²SCAN relaxation, 128 runs (168 atoms): 142 to 1,393 s each on 16 vCPUs (AMD EPYC, Intel Xeon).", "HSE06 single point, 4 runs (168 atoms): 432 to 876 s each on 16 vCPUs (AMD EPYC, Intel Xeon)."]}